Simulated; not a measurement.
{"formula": "Rh2MoO6", "space_group": "P4_2/mnm", "property": "electron–phonon coupling and superconductivity", "method": {"name": "An attempt at harmonic phonons and their coupling to the electrons by linear response in r²SCAN, without spin–orbit coupling", "program": "dft", "known_error": "In our tests, several metals that have been made had an imaginary phonon in PBEsol, and of the 48 that didn't, three had one in r²SCAN."}, "structure": {"cell": {"a": 4.61, "c": 9.07}, "sites": [["Rh", "4e", 0, 0, 0.3314], ["Mo", "2a", 0, 0, 0], ["O", "4f", 0.3019, 0.3019, 0], ["O", "8j", 0.3033, 0.3033, 0.3435]], "relaxed_in": "r²SCAN", "starting_structure": "a measured one from the Crystallography Open Database"}, "values": {"electron_phonon_coupling_lambda": null, "superconducting_temperature_K": null}, "ground_state": {"method": "r²SCAN", "program": "dft", "energy_above_hull_meV_per_atom": 0, "magnetic_order": "none"}, "notes_on_the_results": {"notes": ["No value is given. In r²SCAN it has an imaginary harmonic phonon, of 13.5i meV at q = (0.5, 0, 0) in the reciprocal axes of the cell that is given. The crystal may distort, or be held by its atoms' own motion, or the functional may be wrong. Over the two modes of that frequency, O has 69% of the atoms' mean square displacement, Mo 17% and Rh 14%. That displacement is 68% in the plane of a and b and 32% along c. Of the mean square motion between O and its nearest neighbours (Rh and Mo), 9% is along the bonds and the rest across them."]}, "run_times": {"this_property": ["r²SCAN single point, 2 runs (18 atoms): 8 s (75 k-points) and 22 s (486 k-points) on 4 vCPUs (AMD EPYC).", "r²SCAN relaxation (18 atoms, 192 k-points, 2 steps): 9 s on 16 vCPUs (AMD EPYC).", "r²SCAN DFPT electron–phonon coupling with its ground state, Boltzmann resistivity and Eliashberg equations, stopped early after an imaginary phonon (18 atoms, 216 k-points, 8-point q-mesh): 4.6 min on 60 vCPUs (AMD EPYC).", "Together these used 4.6 vCPU-hours."]}}